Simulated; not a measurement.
{"material": "monolayer BiOBr on RhTe₂", "family": "contacts to monolayer semiconductors", "design": {"channel": "BiOBr", "contact": "RhTe2", "face": null}, "system": "monolayer BiOBr on RhTe₂", "channel": "BiOBr", "contact": "RhTe₂", "contact_structure": "1T", "contact_face": "(0001)", "method": "One unstrained sheet on a slab of the contact, relaxed in r²SCAN+rVV10 by our DFT code, with 0.1 eV of Gaussian smearing, from a structure that the learned potential PET-MAD had chosen and relaxed. The Fermi level and the electrostatic potential are from r²SCAN+rVV10 single points in our DFT code. The work of separation is from r²SCAN+rVV10 single points on the whole and its two parts, in our DFT code. The free sheet's HSE06 band edges, from our DFT code, with spin–orbit shifts from HSE06 runs with and without the coupling in our DFT code, are placed by the electrostatic potential at the sheet's innermost atoms. The values are the cells' weighted mean. The check against measurements used spin–orbit shifts from r²SCAN+rVV10 in VASP, and wasn't repeated with the shifts that are used here.", "check_against_measurements": {"summary": "Against published spectra of 18 monolayers on clean conductors (such as those of Bruix et al.), hole barriers were 0.20 eV off (root mean square, and 0.64 at worst), and the change from one channel to another 0.13 eV off, while three monolayer transistors' electron barriers (Xing et al. and Liu et al.) were 0.16 to 0.63 eV under the calculated ones. The change from one contact to another is much less sure: in those spectra it was 0.23 eV off, no better than predicting no change (0.20), and in devices, mostly of thicker flakes that were calculated as one sheet, it was 0.34 eV off against 0.42, a gain that rests on one laboratory's series, with only 5 of 14 large calculated changes measured at half their size or more. One more measured contact gave no result, as its relaxation didn't settle. A later comparison, with one spectrum each of MoSSe, WSSe, PtTe₂, phosphorene, arsenene and PbI₂ (such as that of Sakano et al.), was worse: their hole barriers were 0.38 eV off (0.73 for phosphorene), and a change of channel 0.41 eV, against 0.73 for predicting none. Beyond those, only the dichalcogenides of Mo and W, PtSe₂, InSe and GaSe were compared. The other properties, the metallic compounds and most of the other contacts weren't.", "properties": {"electron barrier": {"bar": "missed, with an error of 0.23 eV in a change of contact in spectra, against 0.20 for predicting no change, though it met the bar in devices and, over all the spectra, for a change of channel", "least_change_taken_as_resolved": "0.45 eV"}, "hole barrier": {"bar": "missed, with an error of 0.23 eV in a change of contact in spectra, against 0.20 for predicting no change, though it met the bar in devices and, over all the spectra, for a change of channel", "least_change_taken_as_resolved": "0.45 eV"}}, "failed": {"a barrier's change between two contacts, against spectra": "an error in a change of 0.23 eV, against a bar of 0.40 and 0.20 for predicting no change, though it beat that against devices"}}, "limits": "This is an ideal, clean and static contact to an undoped sheet, unlike a metal that is evaporated straight onto one. The free sheet's edges are moved rigidly, which leaves out the contact's screening of the gap and the mixing of their states. Barriers read from transistors can be far lower. Only pure Fe, Co and Ni have spin, and no charge density wave is looked for, though a contact's free top layer can relax into one. The sheet can shift one thin slab's work function by up to about 0.3 eV.", "definitions": "The electron barrier is the sheet's conduction edge less the Fermi level, and the hole barrier the Fermi level less its valence edge. The spacing is between the two facing planes of atoms. The work of separation parts the two without letting either relax.", "free_sheet": {"structure": "matlockite type", "lattice_A": [3.898, 3.898], "ionisation_energy_eV": 7.879, "electron_affinity_eV": 4.886}, "values": {"electron_barrier_eV": 0.151, "hole_barrier_eV": 2.842, "work_function_of_slab_underside_eV": 5.197, "vacuum_level_change_on_adding_sheet_eV": -0.13, "rigid_work_of_separation_J_per_m2": 0.225, "spacing_between_outer_planes_A": 3.484}, "cells": [{"contact_thickness": "2 layers", "contact_strains": [0.0047, -0.0056], "area_A2": 106.39, "weight": 1, "values": {"electron_barrier_eV": 0.151, "hole_barrier_eV": 2.842, "work_function_of_slab_underside_eV": 5.197, "vacuum_level_change_on_adding_sheet_eV": -0.13, "rigid_work_of_separation_J_per_m2": 0.225, "spacing_between_outer_planes_A": 3.484}, "largest_force_eV_per_A": 0.024, "structure_from_learned_potential": {"cell_A": [[3.898, 0.0, 0.0], [0.0, 27.289, 0.0], [0.0, 0.0, 31.382]], "symbols": ["Bi", "Br", "Bi", "O", "O", "Br", "Bi", "Br", "Bi", "O", "O", "Br", "Bi", "Br", "Bi", "O", "O", "Br", "Bi", "Br", "Bi", "O", "O", "Br", "Bi", "Br", "Bi", "O", "O", "Br", "Bi", "Br", "Bi", "O", "O", "Br", "Bi", "Br", "Bi", "O", "O", "Br", "Te", "Te", "Te", "Te", "Te", "Te", "Te", "Te", "Rh", "Rh", "Rh", "Rh", "Rh", "Rh", "Rh", "Rh", "Te", "Te", "Te", "Te", "Te", "Te", "Te", "Te", "Te", "Te", "Te", "Te", "Te", "Te", "Te", "Te", "Rh", "Rh", "Rh", "Rh", "Rh", "Rh", "Rh", "Rh", "Te", "Te", "Te", "Te", "Te", "Te", "Te", "Te"], "positions_A": [[2.129, 25.53, 22.762], [4.077, 27.47, 24.376], [4.073, 27.469, 20.248], [2.129, 27.47, 21.505], [4.078, 25.524, 21.504], [2.129, 25.547, 18.62], [2.129, 29.412, 22.762], [4.077, 31.364, 24.38], [4.075, 31.368, 20.263], [2.128, 31.364, 21.504], [4.078, 29.418, 21.504], [2.131, 29.385, 18.616], [2.13, 33.304, 22.778], [4.078, 35.264, 24.382], [4.076, 35.258, 20.282], [2.13, 35.258, 21.526], [4.077, 33.305, 21.516], [2.12, 33.308, 18.617], [2.13, 37.213, 22.78], [4.078, 39.17, 24.38], [4.076, 39.168, 20.28], [2.13, 39.17, 21.519], [4.08, 37.216, 21.521], [2.145, 37.191, 18.678], [2.13, 41.124, 22.778], [4.078, 43.071, 24.379], [4.076, 43.07, 20.276], [2.129, 43.073, 21.514], [4.077, 41.123, 21.513], [2.117, 41.128, 18.618], [2.13, 45.03, 22.774], [4.078, 46.971, 24.379], [4.076, 46.976, 20.273], [2.13, 46.98, 21.518], [4.08, 45.028, 21.516], [2.142, 45.061, 18.662], [2.13, 48.931, 22.773], [4.077, 50.868, 24.38], [4.076, 50.866, 20.258], [2.129, 50.869, 21.501], [4.078, 48.931, 21.511], [2.123, 48.93, 18.596], [1.949, 23.902, 15.304], [0.007, 20.487, 15.316], [1.945, 17.061, 15.206], [0.01, 13.696, 15.231], [1.942, 10.307, 15.184], [0.005, 6.901, 15.261], [1.952, 3.502, 15.284], [0.004, 0.056, 15.361], [-0.001, 22.749, 13.921], [1.956, 19.365, 13.9], [-0.004, 15.942, 13.81], [1.959, 12.573, 13.823], [-0.007, 9.137, 13.826], [1.955, 5.741, 13.871], [0.002, 2.304, 13.939], [1.953, 26.187, 13.958], [1.95, 21.632, 12.519], [0.007, 18.245, 12.491], [1.946, 14.822, 12.421], [0.01, 11.412, 12.453], [1.944, 7.984, 12.456], [0.006, 4.558, 12.522], [1.952, 1.154, 12.556], [0.004, 25.043, 12.57], [1.949, 23.878, 9.781], [0.0, 20.467, 9.781], [1.949, 17.056, 9.781], [0.0, 13.645, 9.781], [1.949, 10.234, 9.781], [0.0, 6.822, 9.781], [1.949, 3.411, 9.781], [0.0, 0.0, 9.781], [0.0, 22.741, 8.409], [1.949, 19.33, 8.409], [0.0, 15.919, 8.409], [1.949, 12.508, 8.409], [0.0, 9.096, 8.409], [1.949, 5.685, 8.409], [0.0, 2.274, 8.409], [1.949, 26.152, 8.409], [1.949, 21.604, 7.0], [0.0, 18.193, 7.0], [1.949, 14.782, 7.0], [0.0, 11.37, 7.0], [1.949, 7.959, 7.0], [0.0, 4.548, 7.0], [1.949, 1.137, 7.0], [0.0, 25.015, 7.0]]}, "structure_after_dft": {"cell_A": [[3.898, 0.0, 0.0], [0.0, 27.289, 0.0], [0.0, 0.0, 31.382]], "symbols": ["Bi", "Br", "Bi", "O", "O", "Br", "Bi", "Br", "Bi", "O", "O", "Br", "Bi", "Br", "Bi", "O", "O", "Br", "Bi", "Br", "Bi", "O", "O", "Br", "Bi", "Br", "Bi", "O", "O", "Br", "Bi", "Br", "Bi", "O", "O", "Br", "Bi", "Br", "Bi", "O", "O", "Br", "Te", "Te", "Te", "Te", "Te", "Te", "Te", "Te", "Rh", "Rh", "Rh", "Rh", "Rh", "Rh", "Rh", "Rh", "Te", "Te", "Te", "Te", "Te", "Te", "Te", "Te", "Te", "Te", "Te", "Te", "Te", "Te", "Te", "Te", "Rh", "Rh", "Rh", "Rh", "Rh", "Rh", "Rh", "Rh", "Te", "Te", "Te", "Te", "Te", "Te", "Te", "Te"], "positions_A": [[2.126, 25.525, 22.772], [4.076, 27.469, 24.368], [4.074, 27.469, 20.263], [2.127, 27.468, 21.527], [4.076, 25.518, 21.522], [2.128, 25.543, 18.683], [2.126, 29.41, 22.774], [4.075, 31.363, 24.372], [4.077, 31.365, 20.273], [2.126, 31.364, 21.522], [4.076, 29.418, 21.524], [2.131, 29.388, 18.691], [2.127, 33.302, 22.786], [4.077, 35.26, 24.374], [4.076, 35.255, 20.286], [2.128, 35.256, 21.54], [4.076, 33.304, 21.532], [2.119, 33.303, 18.679], [2.127, 37.206, 22.787], [4.076, 39.167, 24.376], [4.077, 39.17, 20.296], [2.127, 39.169, 21.542], [4.078, 37.212, 21.538], [2.142, 37.196, 18.736], [2.127, 41.119, 22.798], [4.076, 43.07, 24.375], [4.077, 43.064, 20.292], [2.127, 43.066, 21.538], [4.075, 41.118, 21.54], [2.116, 41.119, 18.689], [2.126, 45.03, 22.782], [4.076, 46.972, 24.37], [4.074, 46.975, 20.276], [2.127, 46.976, 21.532], [4.077, 45.022, 21.533], [2.136, 45.043, 18.73], [2.126, 48.927, 22.777], [4.075, 50.865, 24.369], [4.077, 50.866, 20.266], [2.125, 50.865, 21.515], [4.075, 48.926, 21.524], [2.117, 48.923, 18.664], [1.944, 23.902, 15.262], [0.006, 20.489, 15.27], [1.939, 17.077, 15.139], [0.006, 13.708, 15.159], [1.939, 10.318, 15.112], [0.004, 6.916, 15.214], [1.944, 3.506, 15.23], [0.004, 0.06, 15.315], [-0.004, 22.762, 13.874], [1.953, 19.394, 13.84], [-0.008, 15.964, 13.752], [1.953, 12.585, 13.754], [-0.009, 9.14, 13.769], [1.952, 5.747, 13.826], [-0.003, 2.304, 13.882], [1.951, 26.191, 13.912], [1.945, 21.654, 12.469], [0.005, 18.263, 12.442], [1.94, 14.838, 12.367], [0.004, 11.414, 12.4], [1.94, 7.985, 12.407], [0.003, 4.564, 12.484], [1.946, 1.153, 12.513], [0.002, 25.047, 12.531], [1.949, 23.878, 9.788], [0.0, 20.467, 9.788], [1.949, 17.056, 9.788], [0.0, 13.645, 9.788], [1.949, 10.234, 9.788], [0.0, 6.822, 9.788], [1.949, 3.411, 9.788], [0.0, 0.0, 9.788], [0.0, 22.741, 8.425], [1.949, 19.33, 8.425], [0.0, 15.919, 8.425], [1.949, 12.508, 8.425], [0.0, 9.096, 8.425], [1.949, 5.685, 8.425], [0.0, 2.274, 8.425], [1.949, 26.152, 8.425], [1.949, 21.604, 7.02], [0.0, 18.193, 7.02], [1.949, 14.782, 7.02], [0.0, 11.37, 7.02], [1.949, 7.959, 7.02], [0.0, 4.548, 7.02], [1.949, 1.137, 7.02], [0.0, 25.015, 7.02]]}}], "notes_on_the_results": {"notes": ["the contact's top layer has distorted, by up to 0.10 Å, as in a charge density wave that fits this cell or by the sheet's pull, while the slab's bottom was held flat, so the barriers and the step in the vacuum level include any change that this makes in the contact"]}, "run_times": ["starting structure from the learned potential PET-MAD (90 atoms): 65 s on 16 vCPUs (AMD EPYC).", "r²SCAN+rVV10 relaxation in our DFT code (90 atoms): 1,557 s on 16 vCPUs (AMD EPYC).", "r²SCAN+rVV10 single point in our DFT code (90 atoms): 161 s on 60 vCPUs (AMD EPYC).", "r²SCAN+rVV10 single points on the whole and its two parts in our DFT code (90 atoms): 605 s on 16 vCPUs (AMD EPYC).", "HSE06 run on the free sheet of BiOBr for its spin–orbit shifts, without the coupling, started from r²SCAN, in our DFT code (6 atoms): 557 s on 16 vCPUs (Intel Xeon).", "HSE06 run on the free sheet of BiOBr for its spin–orbit shifts, with the coupling, started from r²SCAN, in our DFT code (6 atoms): 3,389 s on 16 vCPUs (Intel Xeon)."]}